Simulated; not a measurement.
{"formula": "CaAg4F7", "space_group": "P-1", "property": "electric field gradients and quadrupole couplings", "method": {"name": "r²SCAN", "program": "our DFT code", "known_error": "In our tests on 74 crystals, none a known magnet or with a U, 83 quadrupole couplings lay typically 10% from the measured ones, but small ones can be far off, and in four salts with nearly degenerate d orbitals Fe's Mössbauer splittings were mostly 1.6 to 3 times too large."}, "notes": ["The gradients are for atoms at rest. Vzz is the tensor's principal value of largest size. A coupling is the size of eQVzz/h, for the isotope's tabulated quadrupole moment Q (Stone, IAEA, INDC(NDS)-0833, 2021). A site's number counts its element's sites in the structure's order.", "The gradients are those of the magnetic state, whose order, uneven filling of the orbitals or slight distortion can give a site a gradient or an asymmetry that the structure's symmetry forbids. Where it makes a site's atoms differ, the largest is given. An NQR line leaves out the hyperfine field of that order, which would split it.", "The remaining notes are on the crystal's structure and ground state.", "Without a U, r²SCAN can turn an insulating oxide or halide with moments into a metal.", "r²SCAN can give a metal moments that are too large, or that the real one lacks, and can choose the wrong order."], "caution": "Some of these results are doubtful; see the notes after them.", "values": {"sites": {"Ag1": {"Vzz_1e21_V_per_m2": 2.96, "asymmetry": 0.3}, "Ag2": {"Vzz_1e21_V_per_m2": -7.69, "asymmetry": 0.55}, "Ca": {"Vzz_1e21_V_per_m2": -1.91, "asymmetry": 0.74, "Vzz_axis": "towards a neighbouring F", "isotope": "43Ca", "quadrupole_coupling_size_MHz": 1.89, "highest_NQR_line_MHz": 0.381}, "F1": {"Vzz_1e21_V_per_m2": 5.2, "asymmetry": 0.5}, "F2": {"Vzz_1e21_V_per_m2": -3.93, "asymmetry": 0.47}, "F3": {"Vzz_1e21_V_per_m2": 5.92, "asymmetry": 0.88}, "F4": {"Vzz_1e21_V_per_m2": 13.8, "asymmetry": 0.11}}}, "structure": {"cell": {"a": 4.37, "b": 6.077, "c": 7.272, "alpha": 76.88, "beta": 88.74, "gamma": 80.48}, "sites": [["Ag", "2i", 0.1136, 0.7252, 0.4722], ["Ag", "2i", 0.428, 0.3357, 0.164], ["Ca", "1a", 0, 0, 0], ["F", "1d", 0.5, 0, 0], ["F", "2i", 0.0603, 0.846, 0.7455], ["F", "2i", 0.0905, 0.6468, 0.1843], ["F", "2i", 0.3873, 0.2791, 0.516]], "relaxed_in": "r²SCAN", "starting_structure": "a calculated one from the Alexandria database"}, "ground_state": {"method": "r²SCAN", "program": "our DFT code", "energy_above_hull_meV_per_atom": 88, "magnetic_order": "antiferromagnetic", "kind_of_order_is_decided_in_this_method": false}, "repeats": [{"of": "a calculation of field gradients", "report": ["Electric field gradients at Ca, by VASP in r²SCAN, for the crystal at rest. Vzz is the tensor's principal value of largest size, in 10²¹ V/m², and η its asymmetry. C_Q is the size of eQVzz/h, for ⁴³Ca, which has spin 7/2 and Q = −40.8 mb. Every atom is held where it was in our DFT code's calculation of the field gradients.", "Ca: Vzz = −1.88 towards a neighbouring F and η = 0.73, so ⁴³Ca has C_Q = 1.86 MHz and its highest NQR line at 0.375 MHz.", "Vzz at other sites: Ag1 +2.30, Ag2 −7.00, F1 +5.30, F2 −4.01, F3 +6.04 (with η = 0.88, so of unsure sign), F4 +14.1.", "In our tests in r²SCAN, gradients of over 10²¹ V/m² differed between the two codes by 2.5% in the median, and by 14% or more at one site in ten.", "The number of sites follows from the structure, which the repeat holds, so it isn't checked."]}], "notes_on_the_results": {"notes": ["At Ag1, Ag2, F1, F2, F3 and F4, a coarser mesh of k-points may change the gradient by up to a quarter, or by 0.04 × 10²¹ V/m² where it is small.", "Where the asymmetry is near 1, Vzz's sign and axis say little.", "The remaining notes are on the crystal's structure and ground state.", "The magnetic order is undecided, since the lowest states are too close to rank with confidence.", "The ground state's Fermi level lies about 0.6 eV below a gap of about 1.0 eV, with 1 hole between them for every 12 atoms."]}, "run_times": {"this_property": ["Our DFT code, r²SCAN single point with electric field gradients, 2 runs (12 atoms, spin-polarised): 1.8 min (462 k-points) and 5.1 min (1,155 k-points) on 16 vCPUs (AMD EPYC)."]}}